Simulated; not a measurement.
{"formula": "WO3", "space_group": "P2_1/c", "property": "relaxed structure and ground state", "method": {"name": "r²SCAN+D4", "program": "dft", "in_general": "The crystal is relaxed with density functional theory in a plane-wave PAW code, using r²SCAN+D4, with spin. That is r²SCAN, a meta-GGA functional, with the D4 correction for dispersion forces. DFT starts from a learned potential's guess (PET-MAD or PET-OMat) where that lies near the starting structure, and from the starting structure too where the guess goes far. A few collinear magnetic orders are tried wherever a moment survives, and the relaxation keeps the starting symmetry unless such an order lowers it. All this is at 0 K, for perfectly ordered crystals, without zero-point energy, spin–orbit coupling or a Hubbard U. D4 adds an attraction between pairs of atoms, whose strength goes by their elements, their numbers of neighbours and their estimated charges, and a term for triples. For many elements the pairs' strength can change abruptly with the number of neighbours, which put steps of up to 40 meV per atom in the energies of their measured crystals as we scaled the cells. Such steps turned up with Be, Na, Mg, K, Ca, Cr, Mn, Fe, Co, Ni, Rb, Sr, Tc, Ru, Pd, In, Sn, Cs, Ba, Eu, Re, Os, Tl and Pb, though seldom with some of them. Smaller ones, of up to about 7 meV per atom, also turned up with some of the other elements, most often Mo and W."}, "values": {"volume_Å3_per_atom": 13.1, "density_g_per_cm3": 7.35, "formation_energy_eV_per_atom": -2.336, "band_gap_eV": 2.13, "least_direct_gap_eV": 2.13, "magnetic_order": "none"}, "structure": {"cell": {"a": 7.306, "b": 7.483, "c": 10.49, "beta": 133.03}, "sites": [["W", "4e", 0.0354, 0.0293, 0.2809], ["W", "4e", 0.4697, 0.523, 0.7157], ["O", "4e", 0.0206, 0.2409, 0.727], ["O", "4e", 0.2072, 0.0211, 0.9949], ["O", "4e", 0.2186, 0.0446, 0.5065], ["O", "4e", 0.2837, 0.5379, 0.2847], ["O", "4e", 0.2871, 0.5376, 0.7873], ["O", "4e", 0.4943, 0.7404, 0.2102]], "relaxed_in": "r²SCAN+D4", "starting_structure": "a measured one from the Crystallography Open Database", "before_relaxation": {"space_group": "P2_1/c", "cell": {"a": 7.306, "b": 7.54, "c": 10.527, "beta": 133.06}, "sites": [["W", "4e", 0.0269, 0.0353, 0.2807], ["W", "4e", 0.4606, 0.5269, 0.7141], ["O", "4e", 0.0219, 0.2432, 0.7318], ["O", "4e", 0.2088, 0.016, 0.9944], ["O", "4e", 0.2219, 0.0383, 0.5046], ["O", "4e", 0.2813, 0.5364, 0.2839], ["O", "4e", 0.2919, 0.535, 0.7894], ["O", "4e", 0.4992, 0.7395, 0.2152]]}}, "measured": ["Measured at an unlisted temperature: a = 7.306 Å, b = 7.540 Å, c = 10.527 Å and β = 133.06° (Loopstra and Rietveld, Acta Crystallographica B 25, 1420, 1969; COD 2106382). The relaxed volume is 1.1% smaller. In the measured cell, the relaxed fractional coordinates put every atom within 0.08 Å of its measured place."], "notes_on_the_results": {"notes": ["Relaxed WO₃: space group P2_1/c, 32 atoms in the primitive cell, 13.10 Å³ per atom, 7.35 g/cm³", "Neighbours: W1 and W2 have 6 O at 1.76 to 2.16 Å [WO₆ octahedron, uneven bonds, angles 79 to 101°]. O1, O2, O3 and O6 have 2 W (1 at 1.76 to 1.79 and 1 at 2.05 to 2.16 Å) (153 to 161° apart). O4 and O5 have 2 W at 1.86 to 1.93 Å (154 to 158° apart). The shortest W–W distance is 3.69 Å.", "The strongest bonds, judged by their lengths, form a three-dimensional network, which would be layers without the W–O bonds of 2.16 Å or more.", "DFT ends in this structure both from the starting structure and from a learned potential's guess.", "Formation energy: −2.336 eV per atom, from bcc W (space group Im-3m) and O₂ molecules.", "Magnetism: no moments survive from a start with parallel spins.", "Band gap (r²SCAN+D4): 2.13 eV, direct, at Γ."]}, "run_times": {"this_calculation": ["The learned potential PET-MAD, first guess at the structure, which DFT may not use (32 atoms): 19 s on 4 vCPUs (Intel Xeon).", "r²SCAN+D4 single point, 3 runs (32 atoms): from 8 s (24 k-points, spin-polarised) to 26 s (3×3×3 k-mesh, spin-polarised) on 16 vCPUs, summing to 54 s.", "r²SCAN+D4 relaxation, 2 runs (32 atoms, 3×3×3 k-mesh): 8 s (5 steps) and 11 s (9 steps) on 16 vCPUs (AMD EPYC).", "r²SCAN+D4 single point with band energies (32 atoms, 24 k-points, bands at 46 k-points): 15 s on 16 vCPUs (AMD EPYC).", "r²SCAN+D4 single point with band energies (32 atoms, 24 k-points, bands at 6 k-points): 17 s on 4 vCPUs (Intel Xeon).", "Together these used 26 vCPU-minutes."]}}